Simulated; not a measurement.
{"subject": "Segregation of H as an interstitial to the Σ9 (221)[1-10] symmetric tilt boundary of CoSi2 (fluorite)", "series": ["Guests as interstitials at the Σ9 (221)[1-10] symmetric tilt boundary of CoSi2 (fluorite), in which the guest changes", "H as an interstitial at the grain boundaries of CoSi2 (fluorite), in which the boundary changes"], "method": "Plane-wave PAW r²SCAN, at a cutoff of 510 eV, with no spin–orbit coupling, zero-point energy or entropy. The periodic cell has 252 sites and one guest for every 1.27 nm² of the boundary, 11.3 Å from its images. Its size is fixed, and its second boundary, whose atoms are held, is 12.5 Å away. The learned potential PET-MAD proposed forms at the boundary from 63 starts. r²SCAN relaxed 7 of those forms, mostly the likeliest to be lowest. The perfect crystal, in a cell of 96 sites, was searched likewise. Throughout, the perfect crystal included, the guest is an added atom. It may prefer another sort of site, which isn't compared here. A guest beside a vacancy wasn't tried, and a large one may lie lower there. Relaxations ran to 0.015 eV/Å, looser than the program's default, on 4 k-points with a Gaussian smearing of 0.25 eV. Each energy is a single point on 20 k-points, at a smearing of 0.15 eV, with a search for lower electronic states, extrapolated to no smearing. In those the program solves a few k-points and interpolates to the rest, which isn't its default, and the search's trials take a coarser mesh. The other cells' meshes are about as dense. The other methods are such single points on r²SCAN's lowest structures, scaled to their own volume of CoSi2: PBEsol (480 eV, lengths × 0.9993) and RPBE (480 eV, lengths × 1.0144). Neighbours are an element's atoms up to 1.25 times as far as its nearest. A segregation energy is a form's energy less that of the guest's lowest form in the perfect crystal, so a negative one means that the boundary binds it. Whether the guest would dissolve or precipitate isn't tested.", "known_errors": "In our tests on 6 cases in conducting compounds, twice the area moved the lowest segregation energy by 0.03 eV on average (3% of the mean size, and at most 0.05 eV), and the change in the work of separation by 0.02 eV on average (2% of the mean size, and at most 0.03 eV). Harder searches on other potentials found a form over 0.05 eV lower, in the bulk or at the boundary, in 1 of 20 random cases, and on the faces in 1 of 20. The wider cells were of NiAl, RuAl and TiN, the searches were in those, ZrN and TaN, and neither had a silicide or an antisite. An added guest in a conducting compound has many forms. ", "lab_check": "Too few measurements could be compared to pass or fail our segregation energies in conducting compounds. Against the only one, a loosely measured free energy in NiAl, r²SCAN bound the guest too strongly, by 438% of the measured size.", "clean_boundary": {"method": "r²SCAN", "crystal": "fluorite", "sigma": 9, "disorientation_deg": 38.94, "energy_J_m2": 0.974, "excess_volume_A": 0.09, "work_of_separation_J_m2": 2.75, "roomiest_hole_radius_A": 2.41, "roomiest_hole_radius_in_the_bulk_A": 2.3, "repeat_in_coincidence_cells": 1, "found_by": "A search of 718 trials on interatomic potentials, ranked by the learned PET-MAD, varied the grains' slide, the boundary's number of atoms and its repeat, at the crystal's composition. r²SCAN relaxed the lowest candidates, and this is the lowest of those that ended soundly, or the simplest that ties with it. Another form lies within 3% of its energy."}, "in_the_perfect_crystal": [{"form": "interstitial", "r²SCAN": {"nearest_site_of_the_clean_cell_A": 1.56, "guest_to_neighbours_A": {"Co": [1.45], "Si": [1.99, 1.99, 2.0, 2.0]}, "guest_Voronoi_volume_A3": 8.6, "largest_move_of_the_host_A": 0.11, "guest_Bader_charge_e": -0.3}}], "at_the_boundary": [{"form": "interstitial, 0.6 Å from the plane", "such_places_per_nm2": 4.72, "r²SCAN": {"nearest_site_of_the_clean_cell_A": 1.59, "guest_to_neighbours_A": {"Co": [1.58, 1.66], "Si": [2.16, 2.19, 2.43, 2.47, 2.61, 2.65]}, "guest_Voronoi_volume_A3": 10.2, "largest_move_of_the_host_A": 0.14, "guest_Bader_charge_e": -0.21, "segregation_energy_eV": -0.69}}, {"form": "interstitial, 0.2 Å from the plane", "such_places_per_nm2": 4.72, "r²SCAN": {"nearest_site_of_the_clean_cell_A": 1.59, "guest_to_neighbours_A": {"Co": [1.56], "Si": [1.78, 1.79, 2.11]}, "guest_Voronoi_volume_A3": 11.2, "largest_move_of_the_host_A": 0.2, "guest_Bader_charge_e": -0.53, "segregation_energy_eV": -0.4}}, {"form": "interstitial, 0.8 Å from the plane", "such_places_per_nm2": 4.72, "r²SCAN": {"nearest_site_of_the_clean_cell_A": 1.64, "guest_to_neighbours_A": {"Co": [1.48], "Si": [2.0, 2.0, 2.03, 2.27]}, "guest_Voronoi_volume_A3": 10.5, "largest_move_of_the_host_A": 0.17, "guest_Bader_charge_e": -0.25, "segregation_energy_eV": -0.27}}, {"form": "interstitial, 2.6 Å from the plane", "such_places_per_nm2": 4.72, "r²SCAN": {"nearest_site_of_the_clean_cell_A": 1.55, "guest_to_neighbours_A": {"Co": [1.45], "Si": [1.98, 1.99, 2.06, 2.11]}, "guest_Voronoi_volume_A3": 8.7, "largest_move_of_the_host_A": 0.13, "guest_Bader_charge_e": -0.27, "segregation_energy_eV": -0.07}}, {"form": "interstitial, 1.7 Å from the plane", "such_places_per_nm2": 9.44, "r²SCAN": {"nearest_site_of_the_clean_cell_A": 1.62, "guest_to_neighbours_A": {"Co": [1.45], "Si": [1.87, 1.97, 2.04, 2.21]}, "guest_Voronoi_volume_A3": 8.6, "largest_move_of_the_host_A": 0.21, "guest_Bader_charge_e": -0.27, "segregation_energy_eV": 0.0}}], "lowest_form": {"segregation_energy_eV": {"r²SCAN": -0.69, "PBEsol": -0.67, "RPBE": -0.63}, "agreement": "The methods agree on the sign. In r²SCAN, PBEsol and RPBE the boundary binds the guest. They span 0.06 eV, or 9% of the largest."}, "cohesion": {"method": "The cell is parted at the weakest cut that was found for the clean boundary (others may be as weak) by 13 Å of vacuum, with a dipole correction, and relaxed. The change in the work of separation is the guest's energy on the faces less that in its lowest form at the boundary (Rice and Wang's measure), so a positive one strengthens it and a negative one embrittles it. This is ideal brittle parting, with no plasticity, and it matters only as far as the guest gathers there. r²SCAN relaxed 7 of the potential's forms on the faces.", "lab_check": "Too few measurements could be compared to pass or fail our changes to cohesion in conducting compounds. r²SCAN had the right sign for 0 of 2 guests that mechanical tests find to strengthen NiAl's boundaries, or for 2 of 2 with the guest left where the cut finds it. No other compound was checked.", "with_the_guest_in_its_lowest_form_on_or_just_under_either_face": {"form": "added, 0.7 Å beneath the outermost plane of a face that ends in Co and Si, though open to the vacuum", "r²SCAN": {"guest_to_neighbours_A": {"Co": [1.59], "Si": [1.71]}, "largest_move_of_the_host_A": 0.12, "guest_Bader_charge_e": -0.46, "change_in_work_function_eV": -0.05, "segregation_energy_eV": -1.36}, "change_in_work_of_separation_eV_per_guest": {"r²SCAN": -0.67, "PBEsol": -0.52, "RPBE": -0.58}, "at_this_coverage": {"r²SCAN": {"J_m2": -0.08, "percent_of_the_clean_work": -3.1}}, "agreement": "The methods agree on the sign. In r²SCAN, PBEsol and RPBE it lowers the work of separation of the boundary. They span 0.15 eV, or 22% of the largest."}, "with_the_guest_left_where_that_cut_finds_it": "the same form"}, "structure": {"about": "The lowest form at the boundary, relaxed in r²SCAN, in Å, from the guest outwards. The boundary is normal to z.", "cell": [[11.276, 0.0, 0.0], [0.0, 11.276, 0.0], [0.0, 0.0, 24.979]], "atoms": "H 0.00 0.00 0.00; Co 0.02 1.12 -1.12; Co 0.03 0.57 1.56; Si -1.97 0.01 -0.88; Si 2.00 0.01 -0.88; Si -1.86 -0.70 1.40; Si 1.91 -0.70 1.39; Si 0.02 -0.68 -2.52; Si 0.03 2.60 0.47; Si 0.02 -1.31 2.98; Co -1.86 -1.90 -2.00; Co 1.90 -1.90 -2.00; Si -1.86 1.87 2.10; Si 1.91 1.87 2.10; Si -1.84 2.51 -1.42; Si 1.88 2.51 -1.42; Si 0.02 -3.05 -1.70; Si -1.85 -3.08 0.19; Si 1.90 -3.08 0.19; Si 0.02 1.79 -3.32; Si 0.02 1.19 3.83; Co -1.85 -2.57 2.49; Co -3.74 0.57 1.46; Co 1.90 -2.57 2.49; Co 3.79 0.57 1.46; Co -3.76 1.24 -1.25; Co 3.80 1.24 -1.24; Co -1.85 3.75 0.72; Co 1.90 3.75 0.72; Si 0.03 -3.82 2.13; Co 0.03 -4.41 -0.02; Si -3.76 -0.66 -2.52; Si -3.74 2.61 0.44; Si 3.79 -0.66 -2.52; Si 3.79 2.61 0.44; Co 0.02 -0.07 -4.69; Si -1.87 -1.30 -4.25; Si 1.90 -1.30 -4.25; Si -3.74 -1.30 2.95; Si 3.78 -1.30 2.95; Si -3.74 -3.04 -1.70; Si 0.03 4.99 1.25; Si 3.78 -3.05 -1.70; Co -1.85 3.05 -3.71; Co 1.88 3.05 -3.71; Co 0.02 -0.70 5.16; Co -1.87 2.43 4.27; Co 1.91 2.43 4.27; Si -3.75 1.81 -3.39; Si -1.86 -3.79 -3.34; Si 3.78 1.81 -3.39; Si 1.89 -3.79 -3.34; Si -3.74 1.18 3.79; Si -1.86 -1.96 4.74; Si 1.90 -1.96 4.74; Si 3.78 1.18 3.79; Si -1.86 1.19 -5.12; Si 1.89 1.19 -5.12; Si -1.86 4.34 2.99; Si 1.90 4.34 2.99; Si -5.62 0.04 -0.87; Si -3.73 -3.82 2.13; Co 0.01 -5.09 -2.72; Co -3.73 -4.41 -0.02; Si 3.78 -3.82 2.13; Co 3.79 -4.41 -0.02; Si -5.61 -0.70 1.36; Si -1.86 4.92 -2.60; Si 1.89 4.92 -2.60; Si -1.85 -5.59 -0.38; Si 1.91 -5.59 -0.38; Si -1.86 0.56 5.61; Si 1.90 0.56 5.61; Co -3.74 -0.07 -4.71; Si 0.02 4.32 -4.19; Si 0.02 3.69 4.77; Co 3.78 -0.07 -4.71; Si -1.86 -4.44 3.89; Si 1.90 -4.44 3.88; Co -5.62 -1.90 -1.98; Si -5.61 1.86 2.09; Si 0.01 -1.95 -6.01; Si -5.62 2.58 -1.44; Si -3.73 4.99 1.25; Si 3.78 4.99 1.25; Co -3.74 -0.69 5.14; Si -5.61 -3.09 0.19; Co 3.78 -0.69 5.14; Co 0.02 5.57 3.45; Co -1.86 -3.22 -5.51; Co 1.89 -3.22 -5.51; Co -5.61 -2.57 2.49; Si 0.01 -4.47 -5.03; Co -5.61 3.76 0.74; Co -3.74 -5.09 -2.72; Co 3.77 -5.09 -2.72; Si 0.01 0.56 -6.89; Si 0.02 -2.55 6.52; Si -3.73 4.32 -4.19; Si -3.74 3.69 4.77; Si 3.76 4.32 -4.19; Si 3.78 3.69 4.77; Si -5.62 -1.30 -4.25; Si -1.86 3.67 -5.97; Si 1.89 3.67 -5.97; Si -3.75 -1.96 -6.01; Si 3.77 -1.96 -6.01; Si 0.01 -0.07 7.38; Co -5.62 3.07 -3.74; Si -1.87 3.08 6.49; Si 1.90 3.08 6.49; Co -1.86 -3.82 6.11; Co 1.90 -3.82 6.11; Co -5.62 2.42 4.26; Co -3.74 5.58 3.45; Si -5.62 -3.79 -3.34; Co 3.78 5.58 3.45; Si 0.02 -5.07 5.65; Si -5.62 -1.96 4.74; Si -3.74 -4.47 -5.03; Si -5.62 1.20 -5.13; Si -5.61 4.35 3.00; Si 3.77 -4.47 -5.03; Co -1.87 1.82 -7.35; Co 1.89 1.82 -7.35; Si -3.75 0.57 -6.90; Si 3.77 0.57 -6.90; Si -5.61 -5.59 -0.38; Si -5.62 4.94 -2.62; Si -3.74 -2.55 6.51; Si 3.77 -2.55 6.51; Si -5.62 0.56 5.60; Co 0.01 4.94 -6.38; Co -1.87 1.19 7.80; Co 1.89 1.19 7.80; Si -5.62 -4.44 3.88; Co 0.01 4.34 6.99; Si -3.75 -0.07 7.37; Si 3.77 -0.07 7.37; Co 0.01 -1.30 -8.23; Si 0.01 3.08 -7.75; Si -1.87 -2.56 -7.72; Si 1.89 -2.56 -7.72; Si -3.74 -5.07 5.65; Si 3.78 -5.07 5.65; Co -5.62 -3.22 -5.51; Si 0.01 2.42 8.26; Si -1.87 -5.09 -6.84; Si 1.89 -5.09 -6.84; Co -3.74 4.94 -6.38; Si -1.87 -0.05 -8.70; Si 1.89 -0.05 -8.70; Co 3.77 4.94 -6.38; Co 0.01 -1.94 8.76; Si -5.63 3.67 -5.99; Co -3.75 4.34 6.99; Co 3.78 4.34 6.99; Si -1.87 -3.20 8.30; Si 1.89 -3.20 8.30; Si -5.62 3.08 6.48; Co -5.62 -3.81 6.11; Co -3.75 -1.30 -8.23; Co 3.77 -1.30 -8.23; Si -3.75 3.09 -7.75; Si 3.77 3.09 -7.75; Si -1.87 -0.69 9.12; Si 1.89 -0.69 9.12; Si -3.75 2.43 8.26; Si 3.77 2.42 8.26; Co -5.63 1.82 -7.35; Si -1.87 5.59 7.46; Si 1.89 5.59 7.46; Co -5.63 1.19 7.80; Co -3.75 -1.94 8.76; Co 3.77 -1.94 8.76; Si -5.63 -2.57 -7.72; Si -1.87 2.43 -9.53; Si 1.89 2.43 -9.53; Si 0.01 -3.22 -9.49; Si -5.63 -5.09 -6.84; Co -1.87 -4.45 -9.04; Co 1.89 -4.45 -9.04; Si 0.01 5.56 -8.61; Si -1.87 1.78 10.00; Si 1.89 1.78 10.00; Si -5.63 -0.05 -8.70; Si 0.01 4.91 9.15; Si 0.01 -0.73 -10.39; Si -5.63 -3.20 8.30; Si 0.01 -3.81 9.88; Co 0.01 3.70 -10.00; Si -3.75 -3.22 -9.49; Si 3.77 -3.22 -9.49; Si -5.63 -0.69 9.12; Si -5.63 5.59 7.46; Si -3.75 5.56 -8.61; Si 3.77 5.56 -8.61; Co 0.01 3.02 10.52; Si -3.75 4.91 9.15; Si 3.77 4.91 9.15; Si -3.75 -0.73 -10.39; Si 3.77 -0.73 -10.39; Si 0.01 -1.42 11.06; Co -1.87 -5.07 9.77; Co 1.89 -5.07 9.77; Co -1.87 0.57 -11.00; Co 1.89 0.57 -11.00; Si -3.75 -3.81 9.88; Si 3.77 -3.81 9.88; Si 0.01 1.83 -11.11; Co -3.75 3.70 -10.00; Co 3.77 3.70 -10.00; Si -5.63 2.43 -9.54; Co -1.87 -0.09 11.27; Co 1.89 -0.09 11.27; Co -5.63 -4.45 -9.04; Co -3.75 3.02 10.52; Co 3.77 3.02 10.52; Si -5.63 1.78 10.00; Si -1.87 4.95 -10.36; Si 1.89 4.95 -10.36; Si 0.01 1.09 11.63; Si -1.87 4.17 10.80; Si 1.89 4.17 10.80; Si -3.75 -1.42 11.06; Si 3.77 -1.42 11.06; Si -3.75 1.83 -11.11; Si 3.77 1.83 -11.11; Si -1.87 -3.85 -11.23; Si 1.89 -3.85 -11.23; Co 0.01 -2.62 -11.75; Si -1.87 -1.47 -12.03; Si -3.75 1.09 11.63; Si 1.89 -1.47 -12.03; Si 3.77 1.09 11.63; Co -5.63 -5.07 9.77; Co -5.63 0.57 -11.01; Co -5.63 -0.09 11.27; Co -3.75 -2.62 -11.75; Co 3.77 -2.62 -11.75; Si -5.63 4.95 -10.36; Si -5.63 4.17 10.80; Si 0.01 -4.55 12.11; Si 0.01 4.22 -12.29; Si -5.63 -3.85 -11.23; Si -5.63 -1.47 -12.03; Si -3.75 -4.55 12.11; Si 3.77 -4.55 12.11; Si -3.75 4.22 -12.29; Si 3.77 4.22 -12.29; Co -1.87 5.55 12.47; Co 1.89 5.55 12.47; Co -5.63 5.55 12.47"}, "run_times": ["relaxations with the learned potential PET-MAD, which propose the guest's sites, 3 runs (96 to 252 atoms): 178 to 1,512 s each on 16 vCPUs (AMD EPYC).", "r²SCAN relaxation, 2 runs (96 to 97 atoms): 70 to 94 s each on 8 vCPUs (AMD EPYC).", "r²SCAN single point, with a search for lower electronic states, in the DFT code, 2 runs (96 to 97 atoms): 477 to 479 s each on 8 vCPUs (AMD EPYC).", "PBEsol stresses of the perfect crystal, for its lattice, in the DFT code (3 atoms): 6 s on 16 vCPUs (AMD EPYC).", "PBEsol single point, with a search for lower electronic states, in the DFT code, 2 runs (96 to 97 atoms): 230 to 275 s each on 8 vCPUs (AMD EPYC).", "RPBE stresses of the perfect crystal, for its lattice, in the DFT code (3 atoms): 6 s on 16 vCPUs (AMD EPYC).", "RPBE single point, with a search for lower electronic states, in the DFT code, 2 runs (96 to 97 atoms): 225 to 246 s each on 8 vCPUs (AMD EPYC).", "r²SCAN relaxation, 11 runs (252 to 253 atoms): 13 to 26 s each on one H200.", "r²SCAN relaxation, 7 runs (252 to 253 atoms): 231 to 666 s each on 16 vCPUs (AMD EPYC).", "r²SCAN single point, with a search for lower electronic states, in the DFT code, 9 runs (252 to 253 atoms): 58 to 106 s each on one H200.", "PBEsol single point, with a search for lower electronic states, in the DFT code, 4 runs (252 to 253 atoms): 40 to 59 s each on one H200.", "RPBE single point, with a search for lower electronic states, in the DFT code, 4 runs (252 to 253 atoms): 37 to 65 s each on one H200."]}